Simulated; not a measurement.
{"formula": "AgBiMgTe3", "space_group": "P2_1/m", "property": "electric field gradients and quadrupole couplings", "method": {"name": "r²SCAN+rVV10", "program": "dft", "known_error": "These runs use's own PAW data, which differ from the ground state's."}, "notes": ["Spin–orbit coupling is left out, which can move the gradients at and beside Bi and Te. In our tests it moved some heavy elements' by next to nothing, and Bi's in Bi₂Se₃ by over half.", "The remaining notes are on the crystal's structure and ground state.", "r²SCAN+rVV10 puts Cu's and Ag's filled d levels too high, so such a compound's gap is typically 0.6 to 1.1 eV too narrow, and can close."], "caution": "Some of these results are doubtful; see the notes after them.", "values": {"sites": {"Ag": {"Vzz_1e21_V_per_m2": 14.4, "asymmetry": 0.51}, "Bi": {"Vzz_1e21_V_per_m2": -17.1, "asymmetry": 0.14, "Vzz_axis": "along c", "isotope": "209Bi", "quadrupole_coupling_size_MHz": 175, "highest_NQR_line_MHz": 29.0}, "Mg": {"Vzz_1e21_V_per_m2": -2.45, "asymmetry": 0.12, "isotope": "25Mg", "quadrupole_coupling_size_MHz": 11.8, "highest_NQR_line_MHz": 3.53}, "Te1": {"Vzz_1e21_V_per_m2": 26.4, "asymmetry": 0.03}, "Te2": {"Vzz_1e21_V_per_m2": -28.3, "asymmetry": 0.28}, "Te3": {"Vzz_1e21_V_per_m2": 9.86, "asymmetry": 0.9}}}, "structure": {"cell": {"a": 8.613, "b": 4.519, "c": 9.347, "beta": 104.34}, "sites": [["Ag", "2e", 0.0916, 0.25, 0.024], ["Bi", "2e", 0.2035, 0.25, 0.6868], ["Mg", "2e", 0.7003, 0.25, 0.6813], ["Te", "2e", 0.0848, 0.25, 0.3577], ["Te", "2e", 0.5744, 0.25, 0.3681], ["Te", "2e", 0.726, 0.25, 0.9828]], "relaxed_in": "r²SCAN+rVV10", "starting_structure": "a calculated one from the Alexandria database"}, "ground_state": {"method": "r²SCAN+rVV10", "program": "dft", "energy_above_hull_meV_per_atom": 96, "magnetic_order": "none"}, "notes_on_the_results": {"notes": ["The gradients are for atoms at rest. Vzz is the tensor's principal value of largest size. A coupling is the size of eQVzz/h, for the isotope's tabulated quadrupole moment Q (Stone, IAEA, INDC(NDS)-0833, 2021, and for Bi arXiv:2503.19488). A site's number counts its element's sites in the structure's order.", "By Löwdin's projections in the DFT code, Bi's p orbital along the axis of Vzz holds 0.90 electrons, and the two across it 0.83 each on average. These counts move charge from anions to cations, so they compare only between sites with like neighbours, and to about 0.03 electron. In our tests an imbalance of under 0.2 electron followed the gradient poorly.", "At Ag, Mg, Te1, Te2 and Te3, a coarser mesh of k-points may change the gradient by up to a quarter, or by 0.04 × 10²¹ V/m² where it is small.", "Where the asymmetry is near 1, Vzz's sign and axis say little.", "The remaining notes are on the crystal's structure and ground state.", "Spin–orbit coupling takes the ground state's density of states at the Fermi level from 0.01 to 0.06 per eV per atom."]}, "run_times": {"this_property": ["r²SCAN+rVV10 single point with electric field gradients (12 atoms, 560 k-points): 33 s on 16 vCPUs (Intel Xeon).", "r²SCAN+rVV10 single point with electric field gradients on a coarser k-mesh as a check (12 atoms, 252 k-points): 1.8 min on 4 vCPUs (Intel Xeon).", "r²SCAN+rVV10 single point (12 atoms, 252 k-points): 27 s on 16 vCPUs (AMD EPYC).", "Together these used 23 vCPU-minutes."]}}